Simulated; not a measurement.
{"material": "SnS on MoSeS", "family": "stacked monolayers of unlike semiconductors", "design": {"first": "MoSeS", "second": "SnS"}, "what": "The band offsets of one monolayer on another. The barrier for an electron is the second sheet's conduction edge less the first's, and for a hole the first's valence edge less the second's. Where a sheet's two faces are of different elements, the one named last faces the other sheet. A polar sheet's free structure may be given either way up. No sheet's stability was tested. Structures are Cartesian, in Å.", "method": "Each free sheet is relaxed in r²SCAN+rVV10 within its structure type, after a rough relaxation in PBEsol. Its band edges against the vacuum are HSE06's, with r²SCAN's shift by spin–orbit coupling. A slightly strained common cell, relaxed in r²SCAN+rVV10, adds the dipole that joining makes. It stands for a twisted or incommensurate stack, on which the spacing and binding depend. The sheets' mixing of states and screening of each other are left out, as are excitons, and an alloy is one ordered cell. All is in VASP, without spin polarisation.", "check_against_measurements": {"summary": "No barrier for electrons was scored against a measurement in this family. Five between dichalcogenides of Mo, W or Pt were missed by 0.07 eV on average (Baranowski 2017, Li 2021, Catanzaro 2023, Zhao 2024, Zhang 2025). The one that was found for another sheet, from MoS₂ into BN, is converted from two measurements for holes that disagree (Xing 2020, Huberich 2026), and the calculation is 1.3 eV under their mean. The barrier for holes failed its check, mostly through doubtful measurements that it missed by up to 2.8 eV, as from WSe₂ into SnS₂ (Zribi 2019). It was 0.4 to 0.5 eV too small into BN from three dichalcogenides (Ulstrup 2019, Sushko 2020, Magorrian 2022), and 0.4 too large from MoSe₂ into PbI₂ (Xiao 2020). From WS₂ into GaS it is 0.97 eV, against 0.58 for stoichiometric GaS and 0.92 for a sulphur-poor film (Lu 2021). The least change below is a guess from those misses. No binding energy was checked.", "properties": {"barrier for electrons": {"bar": "unchecked", "least_change_taken_as_resolved": "0.6 eV"}}, "failed": {"barrier for holes": "an error in a change of 1.12 eV, against a bar of 0.35 and 1.07 for predicting no change, mostly through three doubtful measurements among nine"}}, "first": {"name": "MoSeS", "formula": "MoSeS", "structure_type": "trigonal prisms, like MoS₂", "edges_against_the_facing_vacuum_eV": {"r2SCAN": {"valence": -6.197, "conduction": -4.538}, "HSE06": {"valence": -6.444, "conduction": -4.41}, "HSE06_with_spin_orbit_shift": {"valence": -6.354, "conduction": -4.416}}, "edges_in_this_cell's_zone": ["K", "K"], "gap_eV": 1.938, "least_direct_gap_eV": 1.938, "vacuum_rise_from_far_to_facing_side_eV": 0.748, "before_relaxing": {"symbols": ["S", "Mo", "Se"], "cell": [[3.1571, 0.0, 0.0], [-1.57855, 2.734129, 0.0], [0.0, 0.0, 17.374148]], "positions": [[-0.0, 1.822753, 7.0], [0.0, 0.0, 8.576602], [-0.0, 1.822753, 10.374148]]}, "relaxed": {"symbols": ["S", "Mo", "Se"], "cell": [[3.239897, 0.0, 0.0], [-1.619949, 2.805833, 0.0], [0.0, 0.0, 17.215508]], "positions": [[-0.0, 1.870555, 7.0], [-0.0, 0.0, 8.522285], [-0.0, 1.870555, 10.215508]]}}, "second": {"name": "SnS", "formula": "SnS", "structure_type": "puckered, like black phosphorus", "edges_against_the_facing_vacuum_eV": {"r2SCAN": {"valence": -4.925, "conduction": -3.03}, "HSE06": {"valence": -5.128, "conduction": -2.912}, "HSE06_with_spin_orbit_shift": {"valence": -5.123, "conduction": -2.997}}, "edges_in_this_cell's_zone": ["0.56 Å⁻¹ from Γ", "0.66 Å⁻¹ from Γ"], "gap_eV": 2.126, "least_direct_gap_eV": 2.324, "vacuum_rise_from_far_to_facing_side_eV": -0.0, "before_relaxing": {"symbols": ["Sn", "S", "Sn", "S"], "cell": [[4.026, 0.0, 0.0], [0.0, 4.4408, 0.0], [0.0, 0.0, 16.5864]], "positions": [[0.0, 0.177632, 9.5864], [2.013, 2.042768, 9.5864], [2.013, 2.398032, 7.0], [0.0, -0.177632, 7.0]]}, "relaxed": {"symbols": ["Sn", "S", "Sn", "S"], "cell": [[3.966142, 0.0, 0.0], [0.0, 4.347258, 0.0], [0.0, 0.0, 16.953471]], "positions": [[0.0, 0.215361, 9.953471], [1.983071, 1.958268, 9.53263], [1.983071, 2.38899, 7.0], [0.0, 4.131897, 7.420841]]}}, "alignment": "type II, with electrons in MoSeS and holes in SnS, 0.92 eV apart", "barriers_from_first_into_second_eV": {"electron": 1.203, "hole": -1.015}, "stack": {"principal_strains": [[0.0054, -0.0062], [0.0063, -0.0053]], "spacing_A": 3.276, "rigid_binding_meV_per_A2": 19.79, "rise_of_second_sheet_by_the_dipole_eV": -0.215, "before_relaxing": {"symbols": ["S", "Mo", "Se", "S", "Mo", "Se", "S", "Mo", "Se", "S", "Mo", "Se", "S", "Mo", "Se", "S", "Mo", "Se", "S", "Mo", "Se", "S", "Mo", "Se", "S", "Mo", "Se", "S", "Mo", "Se", "S", "Mo", "Se", "S", "Mo", "Se", "S", "Mo", "Se", "S", "Mo", "Se", "S", "Mo", "Se", "S", "Mo", "Se", "S", "Mo", "Se", "S", "Mo", "Se", "S", "Mo", "Se", "Sn", "S", "Sn", "S", "Sn", "S", "Sn", "S", "Sn", "S", "Sn", "S", "Sn", "S", "Sn", "S", "Sn", "S", "Sn", "S", "Sn", "S", "Sn", "S", "Sn", "S", "Sn", "S", "Sn", "S", "Sn", "S", "Sn", "S", "Sn", "S", "Sn", "S", "Sn", "S"], "cell": [[11.725524, 0.0, 0.0], [-1.472536, 14.718458, 0.0], [0.0, 0.0, 24.047979]], "positions": [[7.580667, 10.586962, 10.215508], [8.016963, 12.394491, 8.693223], [7.580667, 10.586962, 7.0], [8.507808, 7.488339, 10.215508], [8.944103, 9.295868, 8.693223], [8.507808, 7.488339, 7.0], [9.434948, 4.389716, 10.215508], [9.871244, 6.197246, 8.693223], [9.434948, 4.389716, 7.0], [10.362089, 1.291093, 10.215508], [10.798384, 3.098623, 8.693223], [10.362089, 1.291093, 7.0], [4.417501, 11.361617, 10.215508], [4.853796, 13.169147, 8.693223], [4.417501, 11.361617, 7.0], [5.344642, 8.262994, 10.215508], [5.780937, 10.070524, 8.693223], [5.344642, 8.262994, 7.0], [6.271782, 5.164372, 10.215508], [6.708077, 6.971901, 8.693223], [6.271782, 5.164372, 7.0], [7.198922, 2.065749, 10.215508], [7.635218, 3.873278, 8.693223], [7.198922, 2.065749, 7.0], [6.653527, 13.685584, 10.215508], [8.562358, 0.774656, 8.693223], [6.653527, 13.685584, 7.0], [1.254335, 12.136273, 10.215508], [1.69063, 13.943802, 8.693223], [1.254335, 12.136273, 7.0], [2.181475, 9.03765, 10.215508], [2.617771, 10.84518, 8.693223], [2.181475, 9.03765, 7.0], [3.108616, 5.939027, 10.215508], [3.544911, 7.746557, 8.693223], [3.108616, 5.939027, 7.0], [4.035756, 2.840405, 10.215508], [4.472052, 4.647934, 8.693223], [4.035756, 2.840405, 7.0], [3.490361, 14.46024, 10.215508], [5.399192, 1.549311, 8.693223], [3.490361, 14.46024, 7.0], [-0.981691, 9.812306, 10.215508], [-0.545396, 11.619835, 8.693223], [-0.981691, 9.812306, 7.0], [-0.05455, 6.713683, 10.215508], [0.381745, 8.521213, 8.693223], [-0.05455, 6.713683, 7.0], [0.87259, 3.61506, 10.215508], [1.308885, 5.42259, 8.693223], [0.87259, 3.61506, 7.0], [1.79973, 0.516438, 10.215508], [2.236026, 2.323967, 8.693223], [1.79973, 0.516438, 7.0], [9.816693, 12.910929, 10.215508], [0.0, 0.0, 8.693223], [9.816693, 12.910929, 7.0], [9.236239, 2.967863, 14.094508], [6.624205, 3.259521, 14.515349], [6.304858, 2.967863, 17.047979], [6.332436, 0.315829, 16.627138], [4.540553, 14.742629, 14.094508], [3.401054, 0.315829, 14.515349], [1.609172, 14.742629, 17.047979], [1.636749, 12.090596, 16.627138], [9.819777, 8.855246, 14.094508], [7.207743, 9.146904, 14.515349], [6.888396, 8.855246, 17.047979], [6.915974, 6.203212, 16.627138], [6.596627, 5.911554, 14.094508], [3.984592, 6.203212, 14.515349], [3.665246, 5.911554, 17.047979], [3.692823, 3.259521, 16.627138], [3.373477, 2.967863, 14.094508], [0.761442, 3.259521, 14.515349], [0.442096, 2.967863, 17.047979], [0.469673, 0.315829, 16.627138], [10.403315, 14.742629, 14.094508], [9.263817, 0.315829, 14.515349], [7.471934, 14.742629, 17.047979], [7.499512, 12.090596, 16.627138], [7.180165, 11.798937, 14.094508], [4.56813, 12.090596, 14.515349], [4.248784, 11.798937, 17.047979], [4.276361, 9.146904, 16.627138], [3.957015, 8.855246, 14.094508], [1.34498, 9.146904, 14.515349], [1.025634, 8.855246, 17.047979], [1.053211, 6.203212, 16.627138], [0.733865, 5.911554, 14.094508], [9.847355, 6.203212, 14.515349], [9.528008, 5.911554, 17.047979], [9.555586, 3.259521, 16.627138], [1.317403, 11.798937, 14.094508], [10.430893, 12.090596, 14.515349], [10.111546, 11.798937, 17.047979], [10.139124, 9.146904, 16.627138]]}, "relaxed": {"symbols": ["S", "Mo", "Se", "S", "Mo", "Se", "S", "Mo", "Se", "S", "Mo", "Se", "S", "Mo", "Se", "S", "Mo", "Se", "S", "Mo", "Se", "S", "Mo", "Se", "S", "Mo", "Se", "S", "Mo", "Se", "S", "Mo", "Se", "S", "Mo", "Se", "S", "Mo", "Se", "S", "Mo", "Se", "S", "Mo", "Se", "S", "Mo", "Se", "S", "Mo", "Se", "S", "Mo", "Se", "S", "Mo", "Se", "Sn", "S", "Sn", "S", "Sn", "S", "Sn", "S", "Sn", "S", "Sn", "S", "Sn", "S", "Sn", "S", "Sn", "S", "Sn", "S", "Sn", "S", "Sn", "S", "Sn", "S", "Sn", "S", "Sn", "S", "Sn", "S", "Sn", "S", "Sn", "S", "Sn", "S", "Sn", "S"], "cell": [[11.725524, 0.0, 0.0], [-1.472536, 14.718458, 0.0], [0.0, 0.0, 23.446115]], "positions": [[7.588712, 10.580883, 10.23585], [8.014075, 12.398804, 8.716434], [7.580743, 10.586477, 7.021346], [8.509706, 7.48439, 10.241922], [8.948739, 9.29647, 8.70968], [8.506019, 7.489685, 7.011894], [9.432627, 4.398556, 10.232038], [9.868082, 6.203802, 8.70243], [9.435253, 4.386114, 7.014813], [10.364874, 1.292994, 10.242455], [10.797401, 3.10548, 8.716739], [10.36218, 1.293714, 7.022459], [4.416319, 11.35518, 10.242706], [4.852763, 13.169417, 8.715501], [4.423527, 11.35795, 7.020045], [5.351449, 8.251452, 10.239701], [5.783529, 10.068306, 8.718065], [5.34497, 8.261253, 7.020336], [6.264789, 5.154401, 10.220964], [6.710262, 6.971272, 8.708999], [6.27388, 5.162324, 7.01191], [7.201457, 2.061833, 10.242551], [7.636049, 3.872324, 8.708913], [7.205841, 2.061366, 7.015109], [6.649171, 13.685534, 10.245351], [8.564072, 0.776889, 8.717353], [6.652818, 13.684415, 7.022804], [1.246692, 12.141184, 10.200422], [1.687943, 13.949437, 8.690566], [1.255445, 12.132975, 7.0], [2.180953, 9.038294, 10.236206], [2.618565, 10.847632, 8.70615], [2.187634, 9.034812, 7.015727], [3.10635, 5.933526, 10.241094], [3.547176, 7.747318, 8.716291], [3.104275, 5.942423, 7.015102], [4.043293, 2.834195, 10.210257], [4.46794, 4.648849, 8.699458], [4.035787, 2.836585, 7.005603], [3.478486, 14.455695, 10.226425], [5.404284, 1.54756, 8.702317], [3.497574, 14.455508, 7.007984], [10.752924, 9.821127, 10.22416], [-0.55011, 11.627242, 8.693233], [10.741228, 9.810903, 7.006154], [-0.062884, 6.721185, 10.225424], [0.382514, 8.528754, 8.703106], [-0.053791, 6.714249, 7.010849], [0.875317, 3.619257, 10.239952], [1.306161, 5.43016, 8.711796], [0.870271, 3.617822, 7.019264], [1.805605, 0.514884, 10.231432], [2.23697, 2.327294, 8.705407], [1.793416, 0.519903, 7.007818], [9.815668, 12.914124, 10.238665], [0.000514, 0.006616, 8.71184], [9.807919, 12.918129, 7.013428], [9.240246, 2.948296, 13.49899], [6.608674, 3.275544, 13.881162], [6.315029, 2.964529, 16.432269], [6.327738, 0.328978, 16.051382], [6.035713, 0.024629, 13.498871], [3.398133, 0.317315, 13.877025], [3.088867, 0.020969, 16.431232], [1.634095, 12.097788, 16.089592], [9.814225, 8.834613, 13.500597], [7.187337, 9.154424, 13.881662], [6.894275, 8.85234, 16.431876], [6.913606, 6.215043, 16.062708], [6.616718, 5.927446, 13.510761], [3.983285, 6.215479, 13.887884], [3.6737, 5.909654, 16.439109], [3.685215, 3.270389, 16.073164], [3.36574, 2.973143, 13.533684], [0.732435, 3.24746, 13.910215], [0.443793, 2.957598, 16.446115], [0.46798, 0.317977, 16.03585], [0.151559, 0.010582, 13.49109], [9.248561, 0.307917, 13.891981], [8.950027, 0.016527, 16.439586], [7.498293, 12.099729, 16.045402], [7.19187, 11.806752, 13.49851], [4.559643, 12.102819, 13.890388], [4.261951, 11.795216, 16.441233], [4.270036, 9.160078, 16.040661], [3.955386, 8.85563, 13.496723], [1.321198, 9.134566, 13.890391], [1.029448, 8.846238, 16.43569], [1.0507, 6.209181, 16.051296], [0.755791, 5.894598, 13.507092], [9.848049, 6.190806, 13.879193], [9.535759, 5.903324, 16.432773], [9.546531, 3.267001, 16.045612], [1.340681, 11.788021, 13.545459], [10.425943, 12.083087, 13.887971], [10.118717, 11.791218, 16.435425], [10.132366, 9.1525, 16.045994]]}}, "run_times": ["r²SCAN+rVV10 relaxation of a free sheet in VASP, on 10×10 k-points (3 atoms): 259 s on 16 vCPUs (AMD EPYC).", "r²SCAN and HSE06 bands of a free sheet in VASP, on 18×18 k-points (3 atoms): 279 s on 16 vCPUs (Intel Xeon).", "r²SCAN bands of a free sheet with spin–orbit coupling in VASP, on 36×36 k-points, 2 runs (3 to 4 atoms): 435 to 2,094 s each on 16 vCPUs (AMD EPYC, Intel Xeon).", "r²SCAN+rVV10 relaxation of a free sheet in VASP, on 8×8 k-points (4 atoms): 1,563 s on 16 vCPUs (AMD EPYC).", "r²SCAN and HSE06 bands of a free sheet in VASP, on 12×12 k-points (4 atoms): 526 s on 16 vCPUs (AMD EPYC).", "r²SCAN+rVV10 search for the stack's spacing in VASP, on 2×2 k-points (97 atoms): 8,394 s on 60 vCPUs (AMD EPYC).", "r²SCAN+rVV10 relaxation of the stack in VASP, on 2×2 k-points (97 atoms): 5,321 s on 60 vCPUs (Intel Xeon).", "r²SCAN+rVV10 energy and dipole of the stack in VASP, on 2×2 k-points (97 atoms): 1,348 s on 60 vCPUs (AMD EPYC).", "r²SCAN+rVV10 energy and dipole of the stack's lower sheet in VASP, on 2×2 k-points (57 atoms): 570 s on 60 vCPUs (Intel Xeon).", "r²SCAN+rVV10 energy and dipole of the stack's upper sheet in VASP, on 2×2 k-points (40 atoms): 1,279 s on 60 vCPUs (Intel Xeon)."]}